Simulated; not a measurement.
{"formula": "BaCu2F8", "space_group": "I422", "property": "Bader charges", "method": {"name": "r²SCAN, with Bader's analysis of the density", "program": "our DFT code", "known_error": "In our tests on over 100 crystals, our DFT code's and VASP's mean charges of an element differed by 0.01 e in the median, and by about 0.3 e at most, in perchlorates, where our DFT code's match a calculation with all the electrons."}, "notes": ["A Bader charge is not an oxidation state: in a salt it's usually smaller, and in an alloy it also counts how the atoms share the space.", "Our own script averages the atoms' charges, and gives any maximum of the density on a bond between two like atoms of a non-metal or metalloid to those atoms.", "The remaining notes are on the crystal's structure and ground state.", "In our tests on oxides and fluorides of Cu or Ag that is beyond divalent, the gap in r²SCAN was typically 45 to 65% narrower than HSE06's, which may itself be too wide."], "values": {"mean_charges_e": {"Ba": 1.79, "Cu": 1.59, "F": -0.62}, "mean_basin_volumes_Å3": {"Ba": 24.9, "Cu": 9.4, "F": 15.5}}, "structure": {"cell": {"a": 5.521, "c": 11.716}, "sites": [["Ba", "2a", 0, 0, 0], ["Cu", "4d", 0, 0.5, 0.25], ["F", "16k", 0.1582, 0.3388, 0.855]], "relaxed_in": "r²SCAN", "starting_structure": "a calculated one, made by putting other elements into a structure from the Materials Project or the Crystallography Open Database and relaxing it with the learned potential PET-OMat"}, "ground_state": {"method": "r²SCAN", "program": "our DFT code", "energy_above_hull_meV_per_atom": 90, "magnetic_order": "none"}, "notes_on_the_results": {"notes": ["The basins leave out 6% of the cell, where the density is under 0.001 electrons per bohr³.", "The remaining notes are on the crystal's structure and ground state.", "Another structure of this formula, one built by analogy with a form of BaAu₂F₈, in space group I-4, lies 27 meV per atom below the crystal."]}, "run_times": {"this_property": ["Our DFT code, r²SCAN single point with Bader charges (11 atoms, 200 k-points): 19 s on 4 vCPUs (AMD EPYC)."]}}